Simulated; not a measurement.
{"formula": "Y2AgAu2", "space_group": "P4/mbm", "property": "orbital make-up of the electronic states", "method": {"name": "r²SCAN, with Löwdin's projections of the states", "program": "our DFT code", "known_error": "In our tests on 61 crystals, our DFT code and VASP agreed within 0.05 eV on a centre and 1 point on a share nine times in ten, but another choice of orbitals often changes a share by 10 to 60% of itself, and typically moves a centre by 0.1 eV, or by 0.3 for an early metal's d and 0.7 for a metal's p."}, "notes": ["Our DFT code projects the states on free atoms' orbitals, made orthogonal by Löwdin's method, and our own script averages over energy, so counts and shares are approximate.", "A shell's centre is the mean energy of the middle 80% of its filled states, over all its element's atoms, and its marks are the means around their 10% and 90% points. Its count includes its share of the bonds, so a formally empty shell has one too.", "Energies are from the Fermi level, and states are counted down to −12 eV, or −17 for Y 4d. A shell may have gaps between its marks, so its centre is a mean and needn't be a level. Weight in a distant band can pull a mark far out, and the centre too.", "Densities of states are of both spins, and are converged to about 5%, except beside narrow peaks and in dips. Those at the Fermi level are averaged over about 0.1 eV, so beside a steep edge they take in its tail.", "The rest of the states lies in shells that aren't named, such as most elements' outer s, or in no orbital, as between the atoms. Most metals' empty p shells aren't projected on, so their neighbours' counts and shares take in part of that weight.", "The d shell of Y is wide enough to take in part of the neighbours' states, so its weight in the filled states and at the Fermi level can be too high.", "These states are calculated without spin–orbit coupling, which would split Au 5d."], "structure": {"cell": {"a": 7.828, "c": 3.737}, "sites": [["Y", "4g", 0.1684, 0.6684, 0], ["Ag", "2b", 0, 0, 0.5], ["Au", "4h", 0.3688, 0.8688, 0.5]], "relaxed_in": "r²SCAN", "starting_structure": "a calculated one from the Open Quantum Materials Database"}, "values": {"filled_shells": {"Y 4d": {"electrons_per_atom": 2.1, "centre_eV": -2.56, "lower_mark_eV": -5.9, "upper_mark_eV": -0.2}, "Ag 4d": {"electrons_per_atom": 9.8, "centre_eV": -4.61, "lower_mark_eV": -5.6, "upper_mark_eV": -3.9}, "Au 5d": {"electrons_per_atom": 9.6, "centre_eV": -5.26, "lower_mark_eV": -6.0, "upper_mark_eV": -4.2}}, "states_at_the_fermi_level_per_eV_per_atom": 0.7, "mean_states_per_eV_per_atom_in_ranges_from_the_fermi_level": {"−1.5 to 0 eV": 0.44, "−0.3 to 0 eV": 0.7, "0 to 0.3 eV": 0.73, "0 to 1.5 eV": 0.64}, "shares_at_the_fermi_level_percent": {"Y 4d": 62, "Au 5d": 4, "Ag 4d": 1, "the rest": 33}, "states_at_the_fermi_level_per_eV_per_atom_of_its_element": {"Y 4d": 1.09, "Ag 4d": 0.038, "Au 5d": 0.063}}, "ground_state": {"method": "r²SCAN", "program": "our DFT code", "energy_above_hull_meV_per_atom": 26, "magnetic_order": "none"}, "notes_on_the_results": {"notes": ["Within 1.5 eV of the Fermi level the density of states, per eV and atom and averaged over about 0.1 eV, is highest (1.05) at the upper end of that range. Within 1.5 eV of the Fermi level it is lowest (0.23) at −1.00 eV."]}, "run_times": {"this_property": ["Our DFT code, r²SCAN single point with density of states (10 atoms, 250 k-points, 1,458-point k-mesh for the density of states): 26 s on 16 vCPUs (Intel Xeon)."]}}